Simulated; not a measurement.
{"material": "amorphous SiO₂/largely crystalline HfO₂ with an oxide layer of 50% Ce and 50% Mg", "family": "dipole layers between amorphous silica and largely crystalline hafnia", "design": {"dopant": "Ce", "codopant": "Mg", "share": 50}, "added_cations_1e14_per_cm2": {"Ce": 3.63, "Mg": 3.63}, "method": "Learned potentials made this structure. NEP89 quenched the two films, and PET-MAD relaxed them, and then, with every mass set to 25 u, melted the middle of the stack at 5000 K, held it at 3200 K for 4.5 ps, cooled it to 1400 K in 9 ps and then to 100 K, and relaxed it. r²SCAN at 500 eV (PAW, Γ point, dipole correction) then relaxed it for up to 12 steps, towards 0.12 eV/Å. Atoms tagged 0 stayed where the potentials put them, and those tagged 2 moved as one body. The undoped stacks' and crystalline oxides' values were calculated beforehand in the DFT code, with the same PAW files. A threshold shift is the vacuum step of a blank, which is the same stack with a layer of HfO₂, less this stack's.", "check_against_measurements": "This method missed its check: for six elements, differences between mean shifts were 0.32 V off, where 0.25 was allowed and predicting no change gives 0.44. That supports a large change's direction, and not its size. The other quantities are unchecked. No measured shift was compared for Ce.", "limits": "There is no silicon channel, gate metal or fixed charge, and the layer was put at the interface by hand. The potentials have no explicit long-range electrostatics. PET-MAD's energies favour large dipoles more than r²SCAN's do, so it probably exaggerates differences between layers. The slab's free faces can set its gap. The melt's height is fixed by an assumed volume for each oxide, which the added thickness mostly repeats.", "note": "This is one small glass. Its step scatters from glass to glass by 0.6 to 1.2 V, depending on the layer, so only the mean of many is a prediction. A state's shares are as the DFT code divides it among the atoms, and another division would give other shares.", "zero_of_the_shifts": "The blank only adds HfO₂ to HfO₂, which should shift nothing, yet its vacuum step lies 0.26 ± 0.05 V from that of the stack with no layer, for an unknown cause. So the zero of these shifts is unsure by about that much, and those from the blank were mostly more negative than the measured ones.", "threshold_shift_of_all_cells_V": {"mean": -0.422, "standard_error": 0.064, "cells": 125, "mean_from_the_stack_with_no_layer": -0.147}, "r2SCAN": {"vacuum_step_hafnia_less_silica_eV": 0.522, "slab_gap_eV": 1.206, "highest_filled_state_shares": {"Si": 0.0, "O": 0.96, "Hf": 0.03, "Ce": 0.0, "Mg": 0.01}, "lowest_empty_state_shares": {"Si": 0.0, "O": 0.04, "Hf": 0.0, "Ce": 0.96, "Mg": 0.0}, "threshold_shift_V": -0.919, "largest_force_left_eV_per_angstrom": 0.066, "dopants": {"Ce": {"effective_coordination_number": 5.64, "oxygen_bond_angstrom": 2.255, "share_of_its_oxygens_on_Si": 0.47, "share_of_its_oxygens_on_Hf": 0.47}, "Mg": {"effective_coordination_number": 4.73, "oxygen_bond_angstrom": 2.038, "share_of_its_oxygens_on_Si": 0.35, "share_of_its_oxygens_on_Hf": 0.7}}, "Si_O_Si_bridges": 41, "oxygens_on_one_Si": 15, "O_O_bonds": 0}, "structure_from_the_learned_potentials": {"cell_angstrom": [10.5, 10.5, 30.0], "elements": "Si O O Si Si Si Si O O Si Si O Si O O O O O O Si O O Si O O O O Si O Si O Si O O O O O O Si O O O Si O Si O Si Si O Si O Si Si O O Si O O O O O O O Si O Si O O O O O O O O O O Hf O O O O O O Hf Hf O Hf Hf Hf Hf O Hf O O Hf Hf Hf O O O O O O Hf Hf O O O O O O O Hf O O Hf O O O O O Hf O Hf O O O O O O O Hf O Hf O Hf Hf O O O Hf O Hf Hf Ce O O O O Mg O O O O O Mg Ce Mg O Mg Ce O Ce O", "tags": "11100111110010101000110110011010100010101011100001110010100110110111010111121121121111111211121121112122112111212211122121112212122112112111221111111111111111111111", "positions_angstrom": [[0.647, 5.584, 16.358], [4.97, 4.644, 10.661], [3.025, 9.203, 12.09], [3.596, 3.694, 6.809], [5.059, 10.08, 8.629], [5.526, 9.574, 15.025], [8.714, 6.425, 13.301], [8.828, 0.712, 12.134], [7.004, 2.014, 16.845], [1.573, 8.466, 12.488], [6.963, 6.134, 8.396], [6.933, 4.547, 8.687], [9.516, 9.976, 11.356], [4.485, 0.013, 5.418], [3.948, 7.131, 10.686], [4.47, 0.942, 7.932], [9.513, 10.123, 16.368], [0.477, 1.61, 8.076], [4.698, 9.013, 7.481], [1.615, 8.083, 7.267], [1.714, 0.742, 14.698], [10.326, 6.141, 9.501], [4.222, 6.594, 6.762], [1.258, 4.694, 15.16], [7.884, 3.519, 11.098], [10.227, 4.294, 7.418], [6.672, 10.283, 8.795], [4.235, 8.653, 11.128], [4.61, 5.752, 12.895], [5.058, 1.201, 6.415], [0.765, 7.191, 16.137], [3.952, 9.093, 6.017], [10.012, 10.454, 9.899], [4.401, 7.62, 5.481], [2.312, 8.982, 6.058], [0.42, 6.954, 7.195], [1.386, 7.17, 11.524], [8.428, 6.353, 7.693], [4.445, 3.306, 9.827], [5.656, 6.439, 7.504], [0.323, 9.454, 12.198], [4.059, 3.789, 8.356], [1.764, 3.559, 10.929], [5.804, 2.445, 9.88], [7.234, 3.238, 9.65], [4.502, 2.638, 5.965], [7.608, 0.792, 7.896], [0.862, 3.185, 7.893], [8.03, 2.126, 8.768], [7.115, 7.796, 11.254], [1.252, 2.396, 12.022], [0.221, 6.092, 11.062], [9.959, 5.845, 7.934], [2.048, 3.235, 6.792], [8.324, 8.862, 11.206], [10.395, 0.1, 8.329], [6.937, 7.008, 9.834], [1.39, 3.783, 9.319], [3.802, 5.15, 6.16], [4.241, 9.73, 9.94], [3.264, 6.382, 15.541], [8.996, 0.065, 7.467], [8.951, 7.528, 14.445], [3.974, 5.692, 11.439], [0.916, 9.347, 8.068], [2.211, 7.639, 15.528], [1.83, 2.55, 17.03], [5.772, 8.666, 11.676], [6.688, 1.162, 6.58], [9.526, 6.679, 11.948], [2.917, 7.122, 7.676], [7.202, 6.807, 12.621], [1.45, 0.887, 20.368], [1.566, 3.423, 19.813], [3.716, 3.192, 14.491], [6.686, 0.267, 24.582], [8.425, 6.116, 18.354], [3.934, 0.273, 18.403], [8.616, 6.043, 22.942], [2.91, 8.51, 16.752], [1.808, 8.203, 14.062], [9.88, 4.003, 22.2], [4.611, 5.262, 17.117], [5.056, 6.725, 20.211], [4.824, 7.264, 16.801], [4.658, 0.44, 15.179], [2.522, 1.801, 18.821], [5.477, 9.951, 20.009], [0.139, 2.325, 21.252], [5.214, 5.843, 23.451], [6.333, 8.347, 20.69], [5.496, 2.44, 21.681], [4.49, 8.135, 18.712], [3.526, 9.434, 23.41], [5.663, 4.112, 18.501], [10.218, 5.962, 21.593], [7.552, 7.621, 22.235], [3.87, 2.199, 20.463], [4.326, 2.749, 17.6], [3.586, 9.916, 20.671], [6.598, 4.844, 24.425], [6.351, 4.649, 14.71], [0.318, 7.544, 22.706], [5.446, 9.886, 23.391], [2.555, 9.196, 18.815], [7.547, 4.32, 17.742], [7.36, 2.71, 22.492], [6.21, 6.029, 21.721], [6.502, 2.737, 19.803], [3.483, 7.394, 21.126], [1.938, 2.506, 22.326], [9.04, 7.632, 20.815], [2.69, 0.578, 22.154], [6.012, 7.914, 23.562], [6.434, 6.174, 18.817], [5.349, 0.983, 17.085], [9.601, 2.344, 17.359], [6.331, 0.299, 21.774], [4.572, 4.13, 22.428], [8.77, 7.954, 17.679], [3.46, 6.574, 23.953], [2.831, 4.089, 21.297], [0.871, 8.659, 19.692], [8.227, 1.668, 18.792], [8.495, 9.3, 22.853], [9.839, 0.835, 22.297], [9.398, 2.858, 19.831], [8.851, 2.43, 24.531], [9.148, 0.075, 19.642], [1.787, 5.669, 21.919], [4.406, 1.32, 22.978], [8.145, 8.635, 15.88], [4.279, 4.856, 19.873], [8.128, 0.959, 23.412], [6.676, 7.067, 15.991], [10.151, 9.335, 21.464], [8.252, 4.086, 23.626], [6.962, 9.713, 14.273], [9.825, 5.507, 19.589], [6.555, 0.344, 18.662], [2.41, 7.702, 22.709], [1.405, 9.633, 22.458], [3.002, 4.189, 16.174], [0.387, 1.189, 16.192], [9.554, 2.899, 12.652], [1.365, 0.112, 17.845], [1.607, 5.116, 17.586], [3.235, 2.631, 10.65], [9.614, 5.258, 16.798], [0.137, 3.951, 18.531], [6.057, 9.442, 16.592], [8.89, 4.899, 13.768], [0.292, 4.511, 11.438], [9.942, 2.364, 14.722], [4.744, 8.221, 14.698], [7.034, 0.674, 12.975], [3.075, 1.372, 13.375], [5.815, 6.592, 14.148], [5.173, 1.477, 12.694], [10.031, 9.421, 18.306], [5.732, 3.598, 13.094], [7.478, 2.45, 13.771], [8.188, 3.55, 15.721], [2.583, 4.92, 11.404]]}, "structure_after_r2SCAN": {"cell_angstrom": [10.5, 10.5, 30.0], "elements": "Si O O Si Si Si Si O O Si Si O Si O O O O O O Si O O Si O O O O Si O Si O Si O O O O O O Si O O O Si O Si O Si Si O Si O Si Si O O Si O O O O O O O Si O Si O O O O O O O O O O Hf O O O O O O Hf Hf O Hf Hf Hf Hf O Hf O O Hf Hf Hf O O O O O O Hf Hf O O O O O O O Hf O O Hf O O O O O Hf O Hf O O O O O O O Hf O Hf O Hf Hf O O O Hf O Hf Hf Ce O O O O Mg O O O O O Mg Ce Mg O Mg Ce O Ce O", "tags": "11100111110010101000110110011010100010101011100001110010100110110111010111121121121111111211121121112122112111212211122121112212122112112111221111111111111111111111", "positions_angstrom": [[0.32, 5.495, 16.207], [4.931, 4.679, 10.63], [2.935, 9.189, 12.045], [3.596, 3.694, 6.809], [5.059, 10.08, 8.629], [5.266, 9.5, 14.897], [8.578, 6.378, 13.254], [8.681, 0.691, 12.065], [6.692, 1.895, 16.656], [1.462, 8.466, 12.404], [6.963, 6.134, 8.396], [6.933, 4.547, 8.687], [9.416, 9.976, 11.312], [4.485, 0.013, 5.418], [3.89, 7.141, 10.629], [4.47, 0.942, 7.932], [9.192, 10.082, 16.224], [0.477, 1.61, 8.076], [4.698, 9.013, 7.481], [1.615, 8.083, 7.267], [1.423, 0.647, 14.54], [10.263, 6.131, 9.504], [4.222, 6.594, 6.762], [0.934, 4.606, 15.006], [7.913, 3.556, 11.034], [10.227, 4.294, 7.418], [6.672, 10.283, 8.795], [4.164, 8.657, 11.09], [4.5, 5.752, 12.864], [5.058, 1.201, 6.415], [0.447, 7.1, 15.979], [3.952, 9.093, 6.017], [9.966, 10.464, 9.88], [4.401, 7.62, 5.481], [2.312, 8.982, 6.058], [0.42, 6.954, 7.195], [1.324, 7.2, 11.407], [8.428, 6.353, 7.693], [4.423, 3.321, 9.832], [5.656, 6.439, 7.504], [0.236, 9.484, 12.141], [4.059, 3.789, 8.356], [1.714, 3.572, 10.927], [5.79, 2.467, 9.91], [7.222, 3.242, 9.625], [4.502, 2.638, 5.965], [7.608, 0.792, 7.896], [0.862, 3.185, 7.893], [8.03, 2.126, 8.768], [7.037, 7.792, 11.214], [1.152, 2.363, 11.933], [0.164, 6.088, 11.057], [9.959, 5.845, 7.934], [2.048, 3.235, 6.792], [8.271, 8.822, 11.15], [10.395, 0.1, 8.329], [6.883, 7.019, 9.795], [1.39, 3.783, 9.319], [3.802, 5.15, 6.16], [4.189, 9.749, 9.916], [2.945, 6.3, 15.404], [8.996, 0.065, 7.467], [8.692, 7.475, 14.411], [3.914, 5.713, 11.397], [0.916, 9.347, 8.068], [1.905, 7.554, 15.426], [1.536, 2.444, 16.848], [5.704, 8.676, 11.628], [6.688, 1.162, 6.58], [9.508, 6.675, 11.993], [2.917, 7.122, 7.676], [7.1, 6.748, 12.516], [1.05, 0.798, 20.188], [1.16, 3.33, 19.639], [3.468, 3.12, 14.348], [6.267, 0.163, 24.412], [8.041, 6.069, 18.201], [3.566, 0.192, 18.228], [8.197, 5.939, 22.772], [2.59, 8.431, 16.629], [1.595, 8.173, 13.966], [9.461, 3.899, 22.03], [4.295, 5.179, 16.953], [4.632, 6.641, 20.061], [4.517, 7.183, 16.668], [4.35, 0.334, 15.042], [2.146, 1.713, 18.687], [5.084, 9.858, 19.842], [-0.284, 2.224, 21.091], [4.794, 5.739, 23.281], [5.902, 8.257, 20.558], [5.078, 2.341, 21.531], [4.149, 8.067, 18.556], [3.107, 9.33, 23.24], [5.3, 4.048, 18.38], [9.796, 5.856, 21.438], [7.133, 7.517, 22.065], [3.465, 2.12, 20.294], [4.008, 2.687, 17.436], [3.191, 9.844, 20.493], [6.179, 4.74, 24.255], [6.138, 4.56, 14.66], [-0.101, 7.44, 22.535], [5.027, 9.782, 23.221], [2.191, 9.099, 18.695], [7.204, 4.219, 17.628], [6.941, 2.606, 22.322], [5.775, 5.93, 21.55], [6.103, 2.643, 19.645], [3.026, 7.33, 20.91], [1.519, 2.402, 22.156], [8.615, 7.53, 20.642], [2.271, 0.474, 21.984], [5.592, 7.81, 23.392], [6.057, 6.094, 18.698], [5.002, 0.915, 16.956], [9.296, 2.269, 17.209], [5.912, 0.195, 21.604], [4.153, 4.026, 22.258], [8.465, 7.909, 17.579], [3.04, 6.47, 23.783], [2.412, 3.995, 21.139], [0.489, 8.574, 19.539], [7.847, 1.597, 18.624], [8.075, 9.196, 22.683], [9.419, 0.731, 22.127], [8.988, 2.787, 19.666], [8.431, 2.326, 24.361], [8.772, 0.019, 19.472], [1.367, 5.565, 21.749], [3.987, 1.216, 22.808], [7.847, 8.604, 15.807], [3.869, 4.771, 19.709], [7.709, 0.855, 23.242], [6.423, 6.966, 15.961], [9.731, 9.226, 21.323], [7.833, 3.982, 23.456], [6.703, 9.667, 14.154], [9.419, 5.424, 19.427], [6.178, 0.278, 18.524], [1.99, 7.598, 22.539], [0.985, 9.529, 22.288], [2.695, 4.114, 16.038], [0.114, 1.098, 16.06], [9.428, 2.892, 12.585], [1.002, 0.014, 17.693], [1.278, 5.018, 17.434], [3.223, 2.664, 10.685], [9.287, 5.188, 16.671], [-0.268, 3.896, 18.388], [5.785, 9.376, 16.462], [8.7, 4.845, 13.698], [0.251, 4.51, 11.435], [9.684, 2.294, 14.607], [4.534, 8.116, 14.58], [6.861, 0.635, 12.881], [2.839, 1.279, 13.271], [5.722, 6.525, 14.102], [4.969, 1.401, 12.636], [9.709, 9.381, 18.174], [5.48, 3.512, 13.053], [7.272, 2.434, 13.614], [7.929, 3.458, 15.64], [2.527, 4.939, 11.379]]}, "run_times": ["melt and quench of 2 cells with the learned potential PET-MAD, 64 runs (164 atoms): 2,116 to 5,305 s each on 4 vCPUs (AMD EPYC, Intel Xeon).", "r²SCAN relaxation, 128 runs (164 atoms): 418 to 20,547 s each on 16 vCPUs (AMD EPYC, Intel Xeon).", "HSE06 single point, 4 runs (164 atoms): 503 to 865 s each on 16 vCPUs (AMD EPYC, Intel Xeon)."]}